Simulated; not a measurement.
{"formula": "KCuO", "space_group": "I4/mmm", "property": "Seebeck coefficient against doping and temperature", "of": {"carriers": "holes"}, "method": {"name": "Boltzmann equation at a constant relaxation time, on r²SCAN's bands with spin–orbit coupling", "program": "The DFT code and BoltzTraP2 26.3.1", "known_error": "In our only tests with gaps over 1 eV in r²SCAN, on three oxides and TiCoSb, whose gaps reach 2.2 eV, it fell short of all 14 measured coefficients, typically by a third."}, "notes": ["BoltzTraP2 interpolated the bands from 114 k-points that symmetry leaves distinct, and misses further points near the edges by about 1 meV.", "Each mass is that of one parabolic band with as many holes and the same conductivity or Seebeck coefficient.", "The values without an axis are for grains of all orientations side by side.", "While one sign of carrier conducts, the coefficient depends on how the relaxation time changes with energy, and not on its length. The second set of values has scattering in proportion to the density of states, which in doped crystals missed measurements by more, nearly always falling short, and sometimes had the wrong sign.", "The highest power factor is sought among the dopings of 10¹⁷ to 10²¹ per cm³ that give the coefficient the carriers' own sign, and leave the Fermi level within 0.5 eV of the gap.", "Doping only moves the Fermi level in the static crystal's bands, which is crude at 10²¹ per cm³. Phonon drag and polarons are left out, and whether the crystal can be so doped or so heated isn't calculated.", "The remaining notes are on the crystal's structure and ground state.", "r²SCAN puts Cu's and Ag's filled d levels too high, so such a compound's gap is typically 0.8 to 1.5 eV too narrow, and can close."], "caution": "Some of these results are doubtful; see the notes after them.", "values": {"net_doping_per_cm3": [1e+18, 1e+19, 1e+20, 1e+21], "seebeck_coefficient_microvolt_per_K": {"300 K": [721, 522, 324, 128], "600 K": [761, 563, 364, 161], "900 K": [769, 592, 394, 194]}, "seebeck_coefficient_with_scattering_by_density_of_states_microvolt_per_K": {"300 K": [682, 484, 288, 110], "600 K": [753, 555, 357, 161], "900 K": [642, 596, 399, 204]}, "seebeck_coefficient_by_axis_microvolt_per_K": {"a": {"300 K": [696, 497, 299, 97], "600 K": [749, 551, 352, 155], "900 K": [726, 621, 425, 238]}, "c": {"300 K": [729, 531, 333, 136], "600 K": [764, 566, 367, 162], "900 K": [780, 584, 385, 182]}}, "conductivity_over_relaxation_time_1e18_per_ohm_m_s": {"300 K": [0.0037, 0.037, 0.36, 3.1], "600 K": [0.0024, 0.024, 0.24, 2.1], "900 K": [0.0018, 0.017, 0.17, 1.5]}, "conductivity_over_relaxation_time_by_axis_1e18_per_ohm_m_s": {"a": {"300 K": [0.0013, 0.013, 0.13, 0.99], "600 K": [0.00073, 0.0073, 0.072, 0.59], "900 K": [0.00057, 0.0055, 0.054, 0.49]}, "c": {"300 K": [0.0083, 0.083, 0.82, 7.3], "600 K": [0.0057, 0.057, 0.56, 5.0], "900 K": [0.0041, 0.041, 0.41, 3.6]}}, "undoped_seebeck_coefficient_microvolt_per_K": {"900 K": -885}, "undoped_seebeck_coefficient_with_scattering_by_density_of_states_microvolt_per_K": {"900 K": -919}, "undoped_seebeck_coefficient_by_axis_microvolt_per_K": {"a": {"900 K": -963}, "c": {"900 K": -287}}, "undoped_conductivity_over_relaxation_time_1e18_per_ohm_m_s": {"900 K": 0.00081}, "undoped_conductivity_over_relaxation_time_by_axis_1e18_per_ohm_m_s": {"a": {"900 K": 0.0011}, "c": {"900 K": 0.00028}}, "undoped_carriers_of_each_sign_per_cm3": {"900 K": 2.4e+16}, "fermi_level_below_the_valence_band_top_eV": {"300 K": [-0.16, -0.1, -0.04, 0.03], "600 K": [-0.38, -0.26, -0.14, -0.01], "900 K": [-0.6, -0.42, -0.24, -0.05]}, "conductivity_mass_in_electron_masses": {"300 K": [7.7, 7.7, 7.8, 9.1], "600 K": [12, 12, 12, 14], "900 K": [16, 16, 16, 18]}, "seebeck_mass_in_electron_masses": {"300 K": [5.8, 5.8, 5.7, 4.9], "600 K": [4.0, 4.0, 3.9, 3.4], "900 K": [3.3, 3.3, 3.3, 3.0]}, "highest_power_factor_over_relaxation_time_1e10_W_per_m_K2_s": {"300 K": 5.9, "600 K": 5.7, "900 K": 5.8}, "doping_at_that_power_factor_per_cm3": {"300 K": 5e+20, "600 K": 7e+20, "900 K": 1e+21}, "seebeck_coefficient_at_that_power_factor_microvolt_per_K": {"300 K": 184, "600 K": 199, "900 K": 197}, "gap_of_these_bands_eV": 1.59}, "structure": {"cell": {"a": 9.247, "c": 5.486}, "sites": [["K", "8i", 0.3105, 0, 0], ["Cu", "8h", 0.3608, 0.3608, 0], ["O", "8j", 0.2218, 0.5, 0]], "relaxed_in": "r²SCAN", "starting_structure": "a calculated one from the Materials Project"}, "ground_state": {"method": "r²SCAN", "program": "dft", "energy_above_hull_meV_per_atom": 0, "magnetic_order": "none"}, "notes_on_the_results": {"notes": ["The undoped crystal's own electrons and holes change the coefficient by 10 μV/K or more up to 10¹⁸ per cm³ at 900 K, and the second set's often at heavier doping and lower temperature too. Those values hang on the gap, and on giving electrons and holes the same relaxation time. r²SCAN usually makes a gap too narrow.", "The holes are so heavy that they may hop rather than move in bands, which the calculation assumes.", "The bands have a gap of 1.59 eV, against a gap of 1.60 eV without spin–orbit coupling.", "Within 0.3 eV of their top, the valence bands have maxima at the zone-boundary point k = (1, 0, 0) (one valley) and at Γ (one valley, 0.21 eV lower). Here k is in the reciprocal axes of the conventional cell. Valleys with a barrier of under 15 meV between them count as one.", "The undoped values hang on the gap, and the coefficient above all on the assumption that electrons and holes have the same relaxation time. At 900 K they hold only for a perfect crystal, since a real one's defects can outnumber so few carriers. At 900 K the coefficient can be tens of μV/K off, since the sums count no state over 18 kT from the Fermi level. At 300 and 600 K the gap is too wide for the sums to give them.", "The remaining notes are on the crystal's structure and ground state.", "The crystal's relaxation began in space group I-4m2 with 12 atoms in the primitive cell, and ended within 0.03 Å of the higher symmetry of space group I4/mmm."]}, "run_times": {"this_property": ["r²SCAN+SOC single point with band energies, 3 runs (12 atoms, 45 k-points): from 23 s (bands at 26 k-points) to 72 s (bands at 89 k-points) on 16 vCPUs (Intel Xeon), summing to 2.0 min.", "BoltzTraP2, band interpolation and Boltzmann transport (12 atoms, 9 bands, 114 irreducible k-points): 4 s on 4 vCPUs (AMD EPYC).", "BoltzTraP2, band interpolation and search for valleys (12 atoms, 9 bands, 114 irreducible k-points): 2 s on 4 vCPUs (AMD EPYC).", "Together these used 33 vCPU-minutes."]}}